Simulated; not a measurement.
{"formula": "PuTa4O12", "space_group": "I4/mmm", "property": "effective masses", "method": {"name": "r²SCAN without spin–orbit coupling or phonons, as the bare bands' conductivity masses, averaged over each edge's carriers at 300 K", "program": "The DFT code and BoltzTraP2 26.3.1"}, "notes": ["A carrier's mass is the harmonic mean over directions.", "The distance to the next band is the least at one k-point, among the states within 0.1 eV of the edge.", "The masses are averaged over magnetic domains.", "The moments are held in their order, which a real crystal may have lost at 300 K. Another order, even of nearly the same energy, can halve or double a heavy mass.", "In reality an actinide's 5f bands are much changed by spin–orbit coupling and by correlation, which are left out, so the figures for any edge that is made of them are only a rough guide.", "The remaining notes are on the crystal's structure and ground state.", "A partly filled 5f shell has several states in r²SCAN, and a calculation can end in one that is up to 0.1 eV per atom above the lowest, with another gap and another ranking of the magnetic orders.", "r²SCAN puts the filled 5f levels of plutonium too high and the empty ones too low, so the real gap may be much wider than r²SCAN's, as it was by 1.5 to 2 eV in our tests of three dioxides.", "r²SCAN can choose the wrong magnetic order, or give one to a crystal that really has none."], "caution": "Some of these results are doubtful; see the notes after them.", "structure": {"cell": {"a": 7.802, "c": 7.626}, "sites": [["Pu", "2a", 0, 0, 0], ["Ta", "8f", 0.25, 0.25, 0.25], ["O", "8h", 0.283, 0.283, 0], ["O", "16n", 0, 0.2382, 0.1975]], "relaxed_in": "r²SCAN", "starting_structure": "a calculated one from the Alexandria database"}, "values": {"electron_mass_mₑ": 31, "electron_masses_by_direction_mₑ": {"in the ab plane": 30, "along c": 32}, "electron_density_of_states_mass_mₑ": 14, "effective_density_of_conduction_states_at_300_K_per_cm3": 1.3e+21, "distance_to_the_next_conduction_band_of_its_spin_eV": 0.05, "hole_mass_mₑ": 7.1, "hole_masses_by_direction_mₑ": {"in the ab plane": 6.7, "along c": 8.1}, "hole_density_of_states_mass_mₑ": 6.2, "effective_density_of_valence_states_at_300_K_per_cm3": 3.9e+20, "distance_to_the_next_valence_band_of_its_spin_eV": 0.0}, "ground_state": {"method": "r²SCAN", "program": "dft", "energy_above_hull_meV_per_atom": 54, "magnetic_order": "antiferromagnetic", "kind_of_order_is_decided_in_this_method": false}, "notes_on_the_results": {"notes": ["The gap of these bands, 1.49 eV, is well under HSE06's, 2.86, so their edges may be other states than the real ones, or have other shapes.", "The magnetic cell is twice as large as the crystal's primitive cell. That folds the bands, so the next band can be the same one, brought from another wavevector.", "The remaining notes are on the crystal's structure and ground state.", "The ground state's moments on plutonium are the spins alone, without the orbital moments that spin–orbit coupling brings. The real moments on plutonium, and their order, may be quite different, or they may vanish.", "The magnetic order is undecided, since the lowest states are too close to rank with confidence.", "The gap depends on the order: in r²SCAN and on the same k-points, another state, with a net moment of 4.0 μB per formula unit, has a gap that is 0.07 eV narrower.", "In its magnetic order, a distortion strains the crystal by up to 0.5% and shifts atoms by up to 0.08 Å, which is averaged out in the structure that is given."], "on_the_method": {"known_error": "We have no test on magnets or on bands as narrow as its electrons' and holes', whose masses depend strongly on the functional, and whose real carriers often hop as small polarons."}}, "run_times": {"this_property": ["r²SCAN single point with band energies, 5 runs (34 atoms, 108 k-points, spin-polarised): from 70 s (bands at 34 k-points) to 29 min (bands at 320 k-points) on 16 vCPUs (Intel Xeon), summing to 57 min.", "BoltzTraP2, band interpolation and Boltzmann transport (34 atoms, 16 bands, 371 irreducible k-points): 6 s on 4 vCPUs (Intel Xeon).", "Together these used 15 vCPU-hours."]}}